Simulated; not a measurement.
{"property": "hyperfine couplings of a paramagnetic defect, as ESR and ENDOR would see them", "host": "α-Al₂O₃", "formula": "Al2O3", "defect": "Cl on a site of O next to a vacancy of Al", "symbol": "Cl_O–v_Al", "charge": -1, "spin_S": "1/2", "method": "Every coupling is calculated by DFT, and not measured, in the plane-wave PAW program VASP 6.6.1 (a patched build), with the tensors as in Szász, Hornos, Marsman and Gali (Phys. Rev. B 88, 075202). Each is under its method's name: the screened hybrid HSE06; DD-PBE0, an unscreened hybrid with a share of 1/ε∞ = 0.322 of exact exchange (with ε∞ from r²SCAN in our DFT code); the meta-GGA r²SCAN; or the GGA PBEsol. With less exact exchange a trapped carrier tends to spread further. The cell has 190 sites, on r²SCAN's lattice from our DFT code, with the Γ point alone, a cutoff of 400 eV and the PAW files Al_GW, Cl_GW and O. The starting structure and the spin came from an earlier search over sites, shapes and spins, in r²SCAN and HSE06 in our DFT code. HSE06 relaxed it at that spin, aiming at forces under 0.05 eV/Å. Each method was then made self-consistent at that one structure and spin, from HSE06's orbitals. The contact term includes VASP's perturbative term for the core's polarisation at O, which VASP finds with a GGA's potential in every method. It leaves out the frozen core's polarisation at Al and Cl. The calculation is scalar-relativistic, with no spin–orbit coupling, and so has no g shift and no orbital term. It has no vibrations either. Nuclear spins, moments and abundances are from EasySpin's table, after Stone (IAEA INDC(NDS)-0658 and 0650).", "lab_check": "For nuclei other than transition-metal guests' own, the method passed its check against 73 measured couplings of 45 centres: HSE06's median error in a coupling's size was 7%, with 65 within 30%. DD-PBE0's was 7%, r²SCAN's 10% and PBEsol's 19%. HSE06's median error in 16 measured quadrupole couplings' sizes was 8%, and 58 of 71 centres had the point group of their source's model. Signs weren't checked, and many of the measured values were read from abstracts or from others' tables. Another 8 measured centres have no finished calculation.", "known_error": "In tests in HSE06 on a few centres, the largest coupling of the atom with the most spin changed by up to 7% in a cell twice as large (5 centres, in SiC, AlN, Si₃N₄ and HfO₂), by up to 3% with a higher cutoff and finer grids (9 centres), and by under 1% when relaxed further (10). In the first two of those tests, weaker couplings changed by up to 11% and 6%. All of those were at the Γ point. For five more centres in smaller cells of InGaZnO₄, In₂O₃ and ZnO, three of them at a mean-value point, the higher cutoff and finer grids changed none by over 4%. In narrower gaps the spin reaches further, and the errors are larger: for Se⁺ in Si, in PBEsol, 512 sites on a mesh changed the nearest Si's coupling by about 20%, and a weaker one by over a factor of two. Each PAW file was tested on a few small radicals or free ions, against all-electron X2C in PySCF in the same functional, with the coupling's operator by our own code. Each isotope below has VASP's error in a for the worst test with s-like spin, and for the worst with pure p or d spin, whose a comes from polarisation alone, where there was such a test. Those errors are percentages of the all-electron HSE06 value, and a positive one lies on the side away from zero. With p or d spin, much of r²SCAN's and PBEsol's difference from HSE06 in a is this error in the core's treatment, so b and the atoms' spins compare the functionals more fairly. The field gradients weren't tested in that way. Quadrupole couplings of B, Zn, Ga, Ge and In may be somewhat off. Searching 61 defects again, with three times the random moves, found a lower state at 7 of their 183 stable charges (4%).", "definitions": "Couplings are for H = S·A·I, with the state's whole spin S, and include the sign of the isotope's magnetic moment. The isotropic part a is the contact term. The axial part b is half of the dipolar principal value of largest size, so an axial tensor has a + 2b along its axis and a − b across it. At g = 2, 28.0 MHz splits a line by 1 mT. Vzz is the electric field gradient's principal value of largest size, and η is |Vxx − Vyy|/|Vzz|. In the methods other than HSE06, b and Vzz are from the principal values whose axes lie nearest to HSE06's. An atom's spin is the net spin, in electrons, of all the space that is nearer to it than to any other atom, so a vacancy's is shared among its neighbours. The parts by angular momentum are those within its PAW sphere, which misses much of a diffuse orbital and can take in some of a neighbour's. Places are in Å from the defect's middle. They and the axes are in the Cartesian frame of the primitive cell below. A small v is a vacancy.", "notes": ["The quadrupole coupling of Al may be somewhat too small, through its PAW file."], "structure_in_HSE06": {"in_words": "One Cl lies 0.44 Å from a 4-fold site of O, with 3 Al at 2.18 to 2.37 Å and 8 O at 2.63 to 2.79 Å. A 6-fold site of Al is empty, 1.46 Å from the Cl.", "atoms_as_element_x_y_z_spin": ["Cl 0.62 -0.02 -0.38 0.06", "O -1.65 1.53 -0.51 0.00", "O -1.43 -1.68 -0.49 0.77", "O -2.14 0.00 1.82 0.01", "O 0.15 -1.37 1.87 0.00", "Al 1.82 -1.52 -1.40 0.00", "O 0.19 1.39 1.89 0.00", "Al 1.71 1.46 1.00 0.00", "Al 1.78 1.45 -1.83 0.00", "Al -0.61 0.02 2.85 0.00"]}, "spin_on_all_atoms_by_element": {"HSE06": {"Al": -0.01, "Cl": 0.06, "O": 0.95}, "DD-PBE0": {"Al": -0.01, "Cl": 0.05, "O": 0.96}, "r²SCAN": {"Al": -0.01, "Cl": 0.07, "O": 0.93}, "PBEsol": {"Al": 0.0, "Cl": 0.09, "O": 0.9}}, "isotopes": {"³⁵Cl": {"I": "3/2", "γ/2π_MHz/T": 4.177, "Q_barn": -0.0817, "natural_abundance_percent": 75.78, "tests_on_radicals": {"with s-like spin": {"all_electron_a_in_HSE06_MHz": 75.1, "VASP's_error_percent": {"HSE06": 2, "r²SCAN": -10, "PBEsol": 9}}, "with pure p spin": {"all_electron_a_in_HSE06_MHz": -17.0, "VASP's_error_percent": {"HSE06": -28, "r²SCAN": 82, "PBEsol": -97}}, "VASP's_error_in_b_in_HSE06_percent": 0}}, "¹⁷O": {"I": "5/2", "γ/2π_MHz/T": -5.774, "Q_barn": -0.0256, "natural_abundance_percent": 0.038, "tests_on_radicals": {"with s-like spin": {"all_electron_a_in_HSE06_MHz": -275, "VASP's_error_percent": {"HSE06": 3, "r²SCAN": 15, "PBEsol": 6}}, "with pure p spin": {"all_electron_a_in_HSE06_MHz": -58.8, "VASP's_error_percent": {"HSE06": 5, "r²SCAN": 69, "PBEsol": 19}}, "VASP's_error_in_b_in_HSE06_percent": 2}}, "²⁷Al": {"I": "5/2", "γ/2π_MHz/T": 11.103, "Q_barn": 0.1466, "natural_abundance_percent": 100.0, "tests_on_radicals": {"with s-like spin": {"all_electron_a_in_HSE06_MHz": 640, "VASP's_error_percent": {"HSE06": -1, "r²SCAN": -5, "PBEsol": 0}}, "with pure p spin": {"all_electron_a_in_HSE06_MHz": -118, "VASP's_error_percent": {"HSE06": 4, "r²SCAN": 11, "PBEsol": -4}}, "VASP's_error_in_b_in_HSE06_percent": 0}}}, "about_the_shells": "No symmetry was imposed on the runs. The approximate point group has those of the crystal's operations that keep the nearby atoms within 0.07 Å (0.2 Å in a flexible network, if its bonds match), and the main spins and their couplings within 15%, in HSE06 or on a mesh if one was run. Spins and tensors are averaged over it, since the supercell and its k-point often have less symmetry than the defect. Where they split like nuclei by more than that, the group found is too low. A shell is the nuclei of one element that lie about as far from the defect's middle and whose principal values match within about 5% of the largest, by symmetry or by chance. Its values are their mean, and its place, neighbours and axis are those of one of them. Only the defect's own atoms, those with the most spin and the most strongly coupled are given, and none that lies nearly as close to the defect's image in the next cell. The values are for one frozen structure, whose spin can be gathered on fewer atoms than ESR finds. A real centre that hops or tunnels between like distortions shows their average, and one on another of the host's sites may differ.", "approximate_point_group": "C1", "shells": [{"nucleus": "³⁵Cl", "count": 1, "role": "the defect's own", "place_Å": "0.62 -0.02 -0.38", "from_the_nearest_atom_with_the_most_spin_Å": 2.63, "neighbours": "3 Al at 2.18 to 2.37 Å", "spin_on_each_atom": {"HSE06": 0.06, "DD-PBE0": 0.052, "r²SCAN": 0.073, "PBEsol": 0.093}, "spin_in_its_sphere_in_HSE06": {"s": 0.005, "p": 0.05, "d": 0.001}, "isotropic_a_MHz": {"HSE06": 41.6, "DD-PBE0": 40.8, "r²SCAN": 49.3, "PBEsol": 59.8}, "axial_b_MHz": {"HSE06": 12.4, "DD-PBE0": 10.8, "r²SCAN": 14.5, "PBEsol": 18.1}, "principal_values_in_HSE06_MHz": [66.4, 29.4, 29.2], "axis_of_b_in_HSE06": "0.88 0.47 0.01", "quadrupole_coupling_eQVzz/h_MHz": {"HSE06": 14.9, "DD-PBE0": 14.4, "r²SCAN": 15.3, "PBEsol": 16.5}, "η_in_HSE06": 0.36}, {"nucleus": "¹⁷O", "count": 1, "role": "the one with the most spin in HSE06", "place_Å": "-1.43 -1.68 -0.49", "neighbours": "3 Al at 1.88 to 1.95 Å", "spin_on_each_atom": {"HSE06": 0.769, "DD-PBE0": 0.805, "r²SCAN": 0.687, "PBEsol": 0.53}, "spin_in_its_sphere_in_HSE06": {"s": 0.013, "p": 0.639}, "isotropic_a_MHz": {"HSE06": -58.2, "DD-PBE0": -64.8, "r²SCAN": -96.2, "PBEsol": -28.2}, "core's_part_of_a_in_HSE06_MHz": 102, "axial_b_MHz": {"HSE06": -121, "DD-PBE0": -126, "r²SCAN": -110, "PBEsol": -82.4}, "principal_values_in_HSE06_MHz": [-301, 63.3, 62.9], "axis_of_b_in_HSE06": "0.42 0.91 -0.02", "quadrupole_coupling_eQVzz/h_MHz": {"HSE06": -12.7, "DD-PBE0": -13.4, "r²SCAN": -10.9, "PBEsol": -7.24}, "η_in_HSE06": 0.22}, {"nucleus": "¹⁷O", "count": 1, "place_Å": "-1.36 -3.98 -0.47", "from_the_nearest_atom_with_the_most_spin_Å": 2.31, "neighbours": "4 Al at 1.85 to 2.08 Å", "spin_on_each_atom": {"HSE06": 0.111, "DD-PBE0": 0.101, "r²SCAN": 0.119, "PBEsol": 0.113}, "spin_in_its_sphere_in_HSE06": {"s": 0.004, "p": 0.098}, "isotropic_a_MHz": {"HSE06": -28.7, "DD-PBE0": -30.8, "r²SCAN": -31.8, "PBEsol": -18.4}, "core's_part_of_a_in_HSE06_MHz": 15.9, "axial_b_MHz": {"HSE06": -19.6, "DD-PBE0": -18.1, "r²SCAN": -20.6, "PBEsol": -18.5}, "principal_values_in_HSE06_MHz": [-67.9, -9.24, -9.06], "axis_of_b_in_HSE06": "-0.04 0.99 -0.10", "quadrupole_coupling_eQVzz/h_MHz": {"HSE06": 3.1, "DD-PBE0": 3.01, "r²SCAN": 3.03, "PBEsol": 2.84}, "η_in_HSE06": 0.53}, {"nucleus": "²⁷Al", "count": 1, "place_Å": "-0.61 -2.79 -1.84", "from_the_nearest_atom_with_the_most_spin_Å": 1.93, "neighbours": "6 O at 1.82 to 1.99 Å", "spin_on_each_atom": {"HSE06": -0.006, "DD-PBE0": -0.007, "r²SCAN": -0.006, "PBEsol": -0.003}, "spin_in_its_sphere_in_HSE06": {"s": -0.003, "p": -0.004, "d": -0.001}, "isotropic_a_MHz": {"HSE06": -22.3, "DD-PBE0": -22.9, "r²SCAN": -19.7, "PBEsol": -15.7}, "axial_b_MHz": {"HSE06": 1.07, "DD-PBE0": 1.16, "r²SCAN": 0.84, "PBEsol": 0.62}, "principal_values_in_HSE06_MHz": [-23.4, -23.2, -20.1], "axis_of_b_in_HSE06": "-0.36 0.71 0.60", "quadrupole_coupling_eQVzz/h_MHz": {"HSE06": 3.02, "DD-PBE0": 3.04, "r²SCAN": 2.96, "PBEsol": 3.18}, "η_in_HSE06": 0.94}, {"nucleus": "²⁷Al", "count": 1, "place_Å": "-3.06 -1.33 -1.34", "from_the_nearest_atom_with_the_most_spin_Å": 1.88, "neighbours": "6 O at 1.82 to 2.00 Å", "spin_on_each_atom": {"HSE06": -0.004, "DD-PBE0": -0.004, "r²SCAN": -0.004, "PBEsol": -0.002}, "spin_in_its_sphere_in_HSE06": {"s": -0.002, "p": -0.004}, "isotropic_a_MHz": {"HSE06": -18.6, "DD-PBE0": -19.1, "r²SCAN": -18.2, "PBEsol": -14.1}, "axial_b_MHz": {"HSE06": 1.36, "DD-PBE0": 1.4, "r²SCAN": 1.09, "PBEsol": 0.9}, "principal_values_in_HSE06_MHz": [-20.1, -19.9, -15.9], "axis_of_b_in_HSE06": "0.87 -0.26 0.42", "quadrupole_coupling_eQVzz/h_MHz": {"HSE06": -2.55, "DD-PBE0": -2.63, "r²SCAN": -2.3, "PBEsol": -2.16}, "η_in_HSE06": 0.84}, {"nucleus": "²⁷Al", "count": 1, "place_Å": "-0.57 -2.68 0.94", "from_the_nearest_atom_with_the_most_spin_Å": 1.95, "neighbours": "6 O at 1.76 to 2.08 Å", "spin_on_each_atom": {"HSE06": -0.006, "DD-PBE0": -0.006, "r²SCAN": -0.006, "PBEsol": -0.003}, "spin_in_its_sphere_in_HSE06": {"s": -0.002, "p": -0.003, "d": -0.001}, "isotropic_a_MHz": {"HSE06": -15.6, "DD-PBE0": -15.9, "r²SCAN": -14.8, "PBEsol": -13.3}, "axial_b_MHz": {"HSE06": 1.08, "DD-PBE0": 1.15, "r²SCAN": 0.82, "PBEsol": 0.61}, "principal_values_in_HSE06_MHz": [-16.8, -16.7, -13.5], "axis_of_b_in_HSE06": "0.41 -0.55 0.72", "quadrupole_coupling_eQVzz/h_MHz": {"HSE06": -5.54, "DD-PBE0": -5.71, "r²SCAN": -5.08, "PBEsol": -4.63}, "η_in_HSE06": 0.62}, {"nucleus": "²⁷Al", "count": 1, "place_Å": "-0.61 -5.50 -1.31", "from_the_nearest_atom_with_the_most_spin_Å": 4.0, "neighbours": "6 O at 1.85 to 1.97 Å", "spin_on_each_atom": {"HSE06": 0.005, "DD-PBE0": 0.004, "r²SCAN": 0.005, "PBEsol": 0.005}, "spin_in_its_sphere_in_HSE06": {"s": 0.001, "p": 0.002, "d": 0.002}, "isotropic_a_MHz": {"HSE06": 4.15, "DD-PBE0": 4.48, "r²SCAN": 4.15, "PBEsol": 4.61}, "axial_b_MHz": {"HSE06": 1.58, "DD-PBE0": 1.47, "r²SCAN": 1.66, "PBEsol": 1.63}, "principal_values_in_HSE06_MHz": [7.32, 2.62, 2.52], "axis_of_b_in_HSE06": "-0.40 0.79 0.47", "quadrupole_coupling_eQVzz/h_MHz": {"HSE06": 2.22, "DD-PBE0": 2.22, "r²SCAN": 2.08, "PBEsol": 1.95}, "η_in_HSE06": 0.74}, {"nucleus": "²⁷Al", "count": 1, "place_Å": "-3.00 -4.09 0.39", "from_the_nearest_atom_with_the_most_spin_Å": 3.01, "neighbours": "6 O at 1.85 to 1.97 Å", "spin_on_each_atom": {"HSE06": -0.001, "DD-PBE0": -0.001, "r²SCAN": -0.001, "PBEsol": -0.001}, "spin_in_its_sphere_in_HSE06": {"p": -0.001}, "isotropic_a_MHz": {"HSE06": -2.57, "DD-PBE0": -2.31, "r²SCAN": -3.25, "PBEsol": -3.19}, "axial_b_MHz": {"HSE06": 0.67, "DD-PBE0": 0.7, "r²SCAN": 0.61, "PBEsol": 0.48}, "principal_values_in_HSE06_MHz": [-3.41, -3.08, -1.23], "axis_of_b_in_HSE06": "0.55 0.77 -0.31", "quadrupole_coupling_eQVzz/h_MHz": {"HSE06": 1.61, "DD-PBE0": 1.64, "r²SCAN": 1.52, "PBEsol": 1.54}, "η_in_HSE06": 0.27}], "agreement_between_methods": {"about": "Each is against HSE06. The overlap is 1 − Σ|s − s′|/Σ(|s| + |s′|) over all atoms, and is 1 where their spins are the same. The counts and the mean are over the shells above that have a principal value of 5 MHz or more in HSE06, and the mean is of the changes' sizes, in the principal value whose axis lies nearest to that of HSE06's largest.", "DD-PBE0": {"overlap_of_the_atoms'_spins": 0.97, "shells_with_the_same_sign_of_a": "7 of 7", "same_strongest_shell": true, "mean_change_in_the_largest_principal_value_percent": 3}, "r²SCAN": {"overlap_of_the_atoms'_spins": 0.92, "shells_with_the_same_sign_of_a": "7 of 7", "same_strongest_shell": true, "mean_change_in_the_largest_principal_value_percent": 8}, "PBEsol": {"overlap_of_the_atoms'_spins": 0.77, "shells_with_the_same_sign_of_a": "7 of 7", "same_strongest_shell": true, "mean_change_in_the_largest_principal_value_percent": 26}}, "host_crystal": {"space_group": "R-3c", "primitive_cell_Å": ["-4.7596 0.0000 0.0000", "2.3798 -4.1219 0.0000", "-2.3798 1.3740 4.3321"], "supercell_matrix": [[-2, -3, -1], [0, 2, -1], [3, 0, -1]], "nearest_image_Å": 12.7}, "run_times": ["a rough start in PBEsol or PBEsol+U, an HSE06 relaxation, and the couplings in HSE06 and then in the three other methods, in VASP (189 atoms): 2,840 s on 16 vCPUs (AMD EPYC)."]}